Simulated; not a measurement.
{"formula": "RbTl2PaCl8", "space_group": "P2/m", "property": "orbital make-up of the electronic states", "method": {"name": "r²SCAN+rVV10, with Löwdin's projections of the states", "program": "our DFT code", "known_error": "In our tests on 61 crystals, our DFT code and VASP agreed within 0.05 eV on a centre and 1 point on a share nine times in ten, but another choice of orbitals often changes a share by 10 to 60% of itself, and typically moves a centre by 0.1 eV, or by 0.3 for an early metal's d and 0.7 for a metal's p."}, "notes": ["Our DFT code projects the states on free atoms' orbitals, made orthogonal by Löwdin's method, and our own script averages over energy, so counts and shares are approximate.", "A shell's centre is the mean energy of the middle 80% of its filled states, over all its element's atoms, and its marks are the means around their 10% and 90% points. Its count includes its share of the bonds, so a formally empty shell has one too.", "Energies are from the valence-band top, and states are counted down to −12 eV, or −17 for Rb 4p, Tl 6s, Tl 6p, Pa 6d and Cl 3p. A shell may have gaps between its marks, so its centre is a mean and needn't be a level. Weight in a distant band can pull a mark far out, and the centre too.", "In reality the 5f states of Pa are much changed by spin–orbit coupling and by correlation, which are left out, so their figures are only a rough guide.", "The shares of the highest filled and the lowest empty state are means over any states that are degenerate with them. Those within 0.3 eV can differ, since a flatter band nearby can outweigh that state.", "The rest of the states lies in shells that aren't named, such as most elements' outer s, or in no orbital, as between the atoms. Most metals' empty p shells aren't projected on, so their neighbours' counts and shares take in part of that weight.", "The d shell of Pa is wide enough to take in part of the neighbours' states, so its weight in the filled states can be too high.", "These states are calculated without spin–orbit coupling, which would split Rb 4p and Tl 6p.", "The remaining notes are on the crystal's structure and ground state.", "Few compounds of Pa have been made, so a missing competing phase is likelier than usual.", "Where empty 5f levels set the gap, that in r²SCAN+rVV10 can be far narrower than a hybrid functional's, and we haven't tested it against measurement.", "With spin–orbit coupling a gap in r²SCAN+rVV10 is usually too narrow, so it needn't be nearer the real one than the gap without."], "caution": "The crystal's structure or ground state is in some doubt; see the notes after the results.", "structure": {"cell": {"a": 5.78, "b": 9.752, "c": 7.321, "beta": 105.94}, "sites": [["Rb", "1a", 0, 0, 0], ["Tl", "2l", 0.5, 0.223, 0.5], ["Pa", "1b", 0, 0.5, 0], ["Cl", "2m", 0.5686, 0, 0.2595], ["Cl", "2n", 0.428, 0.5, 0.2106], ["Cl", "4o", 0.069, 0.3071, 0.7808]], "relaxed_in": "r²SCAN+rVV10", "starting_structure": "a calculated one from the Alexandria database"}, "values": {"filled_shells": {"Rb 4p": {"electrons_per_atom": 6.0, "centre_eV": -9.36, "lower_mark_eV": -9.4, "upper_mark_eV": -9.2}, "Tl 6s": {"electrons_per_atom": 1.9, "centre_eV": -3.08, "lower_mark_eV": -4.6, "upper_mark_eV": -0.2}, "Tl 6p": {"electrons_per_atom": 0.7, "centre_eV": null, "lower_mark_eV": null, "upper_mark_eV": -0.4}, "Pa 6d": {"electrons_per_atom": 2.5, "centre_eV": null, "lower_mark_eV": null, "upper_mark_eV": -2.9}, "Pa 5f": {"electrons_per_atom": 1.6, "centre_eV": -2.48, "lower_mark_eV": -3.1, "upper_mark_eV": -1.6}, "Cl 3p": {"electrons_per_atom": 5.3, "centre_eV": -2.38, "lower_mark_eV": -4.0, "upper_mark_eV": -0.8}}, "shares_within_0.3_eV_of_the_valence_band_top_percent": {"Cl 3p": 64, "Tl 6s": 26, "Tl 6p": 6, "Pa 5f": 2, "Pa 6d": 1, "the rest": 1}, "shares_within_0.3_eV_of_the_conduction_band_bottom_percent": {"Pa 5f": 95, "Cl 3p": 4, "the rest": 1}, "shares_of_the_highest_filled_state_percent": {"Cl 3p": 64, "Tl 6s": 27, "Tl 6p": 5, "Pa 5f": 3, "the rest": 1}, "shares_of_the_lowest_empty_state_percent": {"Pa 5f": 99}}, "ground_state": {"method": "r²SCAN+rVV10", "program": "our DFT code", "energy_above_hull_meV_per_atom": 74, "magnetic_order": "none"}, "notes_on_the_results": {"notes": ["Part of Tl 6p lies far down, among the s bands, which pull its lower mark down to −14.0 eV, and can pull its centre too, which comes out at −4.31 eV, so neither is given as a value.", "Part of Pa 6d lies far down, among the s bands, which pull its lower mark down to −15.1 eV, and can pull its centre too, which comes out at −5.93 eV, so neither is given as a value.", "The highest energy at which Rb 4p holds most of the states is −9.19 eV, and the next band begins 4.40 eV above that.", "The remaining notes are on the crystal's structure and ground state.", "The crystal's relaxation moved far from the starting structure.", "The crystal's strongest bonds, judged by their lengths, formed layers before its relaxation, and now form a three-dimensional network."]}, "run_times": {"this_property": ["Our DFT code, r²SCAN+rVV10 single point with density of states (12 atoms, 60 k-points, 480-point k-mesh for the density of states): 63 s on 16 vCPUs (Intel Xeon)."]}}